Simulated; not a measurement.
{"formula": "Sr3ScRhO6", "space_group": "R-3c", "property": "Bader charges", "method": {"name": "r²SCAN, with Bader's analysis of the density", "program": "our DFT code", "known_error": "In our tests on over 100 crystals, our DFT code's and VASP's mean charges of an element differed by 0.01 e in the median, and by about 0.3 e at most, in perchlorates, where our DFT code's match a calculation with all the electrons."}, "notes": ["A Bader charge is not an oxidation state: in a salt it's usually smaller, and in an alloy it also counts how the atoms share the space.", "Our own script averages the atoms' charges, and gives any maximum of the density on a bond between two like atoms of a non-metal or metalloid to those atoms.", "The remaining notes are on the crystal's structure and ground state.", "In our tests on compounds of Rh, Ir, Pd, Pt or Au with oxygen or a halogen, the gap in r²SCAN was typically 30 to 50% narrower than HSE06's, which may itself be too wide."], "structure": {"cell": {"a": 9.681, "c": 11.036}, "sites": [["Sr", "18e", 0.3695, 0, 0.25], ["Sc", "6a", 0, 0, 0.25], ["Rh", "6b", 0, 0, 0], ["O", "36f", 0.0206, 0.1733, 0.381]], "relaxed_in": "r²SCAN", "starting_structure": "a calculated one from the Materials Project"}, "values": {"mean_charges_e": {"Sr": 1.58, "Sc": 2.0, "Rh": 1.2, "O": -1.32}, "mean_basin_volumes_Å3": {"Sr": 16.0, "Sc": 9.0, "Rh": 11.4, "O": 13.5}}, "ground_state": {"method": "r²SCAN", "program": "our DFT code", "energy_above_hull_meV_per_atom": 0, "magnetic_order": "none"}, "run_times": {"this_property": ["Our DFT code, r²SCAN single point with Bader charges (22 atoms, 128 k-points): 31 s on 4 vCPUs (Intel Xeon)."]}}